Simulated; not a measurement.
{"formula": "ScMgZnAl", "space_group": "Pmmm", "property": "plasma frequency and Fermi velocity", "method": {"name": "r²SCAN", "program": "The DFT code and BoltzTraP2 26.3.1", "known_error": "In our tests on 28 metals, its plasma frequencies missed the measured ones by 13% in the median and were mostly too high, most of all in the magnets Fe and FeSn, at 1.7 and 2.6 times the measured."}, "notes": ["BoltzTraP2 interpolated the bands from 462 irreducible k-points. The sums over the Fermi surface are at 300 K, without spin–orbit coupling. The plasma frequency is Drude's, unscreened. All electrons are taken to have one mean free path λ, which isn't calculated. Correlations that make electrons heavier are left out."], "values": {"plasma_frequency_eV": 5.43, "rms_fermi_velocity_1e5_m_per_s": 7.86, "resistivity_times_mean_free_path_1e-16_ohm_m2": 13.5, "lowest_plasma_frequency_eV": 4.24, "highest_plasma_frequency_eV": 7.09, "resistivity_times_mean_free_path_along_best_axis_1e-16_ohm_m2": 8.17, "resistivity_times_mean_free_path_along_worst_axis_1e-16_ohm_m2": 20.5}, "structure": {"cell": {"a": 3.698, "b": 4.421, "c": 4.495}, "sites": [["Sc", "1a", 0, 0, 0], ["Mg", "1g", 0, 0.5, 0.5], ["Zn", "1d", 0.5, 0, 0.5], ["Al", "1f", 0.5, 0.5, 0]], "relaxed_in": "r²SCAN", "starting_structure": "a calculated one from the Alexandria database"}, "ground_state": {"method": "r²SCAN", "program": "dft", "energy_above_hull_meV_per_atom": 71, "magnetic_order": "none"}, "notes_on_the_results": {"notes": ["The plasma frequency is 7.09 eV along a, 4.49 along b and 4.24 along c, with a root mean square of 5.43. On their own k-mesh, these sums have 0.34 states per eV and atom at the Fermi level.", "The resistivity times λ is 8.17 × 10⁻¹⁶ Ω m² along a, 19.9 along b and 20.5 along c, with a harmonic mean of 13.5."]}, "run_times": {"this_property": ["r²SCAN single point with band energies, 3 runs (4 atoms, 588 k-points): from 8 s (bands at 180 k-points) to 11 s (bands at 320 k-points) on 4 vCPUs (AMD EPYC), summing to 28 s.", "BoltzTraP2, band interpolation and Boltzmann transport, 2 runs (4 atoms, 4 bands): 9 s (180 irreducible k-points) and 10 s (462 irreducible k-points) on 4 vCPUs (Intel Xeon).", "Together these used 3.1 vCPU-minutes."]}}